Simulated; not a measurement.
{"formula": "LaMg2Cu2", "space_group": "C2/m", "property": "orbital make-up of the electronic states", "method": {"name": "r²SCAN, with Löwdin's projections of the states", "program": "our DFT code", "known_error": "In our tests on 61 crystals, our DFT code and VASP agreed within 0.05 eV on a centre and 1 point on a share nine times in ten, but another choice of orbitals often changes a share by 10 to 60% of itself, and typically moves a centre by 0.1 eV, or by 0.3 for an early metal's d and 0.7 for a metal's p."}, "notes": ["Our DFT code projects the states on free atoms' orbitals, made orthogonal by Löwdin's method, and our own script averages over energy, so counts and shares are approximate.", "A shell's centre is the mean energy of the middle 80% of its filled states, over all its element's atoms, and its marks are the means around their 10% and 90% points. Its count includes its share of the bonds, so a formally empty shell has one too.", "Energies are from the Fermi level, and states are counted down to −12 eV, or −17 for La 5d. A shell may have gaps between its marks, so its centre is a mean and needn't be a level. Weight in a distant band can pull a mark far out, and the centre too.", "Densities of states are of both spins, and are converged to about 5%, except beside narrow peaks and in dips. Those at the Fermi level are averaged over about 0.1 eV, so beside a steep edge they take in its tail.", "The d shell of La is wide enough to take in part of the neighbours' states, so its weight in the filled states and at the Fermi level can be too high.", "The f shell of La is empty in the free atom, so its count is mixed in from other states, and its weight in the filled states and at the Fermi level depends much on the projection."], "caution": "Some of these results are doubtful; see the notes after them.", "structure": {"cell": {"a": 10.212, "b": 4.167, "c": 5.239, "beta": 102.59}, "sites": [["La", "2a", 0, 0, 0], ["Mg", "4i", 0.3453, 0, 0.4211], ["Cu", "4i", 0.2746, 0, 0.8865]], "relaxed_in": "r²SCAN", "starting_structure": "a calculated one from the Alexandria database"}, "values": {"filled_shells": {"La 5d": {"electrons_per_atom": 2.7, "centre_eV": -1.92, "lower_mark_eV": -4.4, "upper_mark_eV": -0.2}, "La 4f": {"electrons_per_atom": 0.2, "centre_eV": -1.6, "lower_mark_eV": -3.7, "upper_mark_eV": -0.2}, "Cu 3d": {"electrons_per_atom": 9.8, "centre_eV": -3.3, "lower_mark_eV": -3.9, "upper_mark_eV": -2.6}}, "states_at_the_fermi_level_per_eV_per_atom": 0.49, "mean_states_per_eV_per_atom_in_ranges_from_the_fermi_level": {"−1.5 to 0 eV": 0.46, "−0.3 to 0 eV": 0.56, "0 to 0.3 eV": 0.49, "0 to 1.5 eV": 0.62}, "shares_at_the_fermi_level_percent": {"La 5d": 46, "Cu 3d": 5, "La 4f": 4, "the rest": 44}, "states_at_the_fermi_level_per_eV_per_atom_of_its_element": {"La 5d": 1.13, "La 4f": 0.11, "Cu 3d": 0.058}}, "ground_state": {"method": "r²SCAN", "program": "our DFT code", "energy_above_hull_meV_per_atom": 13, "magnetic_order": "none"}, "notes_on_the_results": {"notes": ["Within 1.5 eV of the Fermi level the density of states, per eV and atom and averaged over about 0.1 eV, is highest (0.89) at +1.10 eV. Within 1.5 eV of the Fermi level it is lowest (0.32) at −1.15 eV.", "The rest of the states lies in shells that aren't named, such as most elements' outer s, or in no orbital, as between the atoms. At the Fermi level it is so large that the named shells are a poor description. Most metals' empty p shells aren't projected on, so their neighbours' counts and shares take in part of that weight."]}, "run_times": {"this_property": ["Our DFT code, r²SCAN single point with density of states (5 atoms, 567 k-points, 3,757-point k-mesh for the density of states): 24 s on 16 vCPUs (AMD EPYC)."]}}